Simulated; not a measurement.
{"formula": "ScWMn", "space_group": "Imma", "property": "magnetic ordering temperature, exchange couplings and magnons", "method": {"name": "r²SCAN linear response, with a classical Monte Carlo", "program": "The DFT code and UppASD 6.0.2"}, "notes": ["The spins are turned slightly, with all the electrons free to relax, and the energy is mapped on E = −Σ J e·e over pairs of unit vectors, so a positive J favours parallel spins.", "The model leaves out anisotropy, which can hold a collinear order against a small gain.", "The Curie–Weiss temperature is much rougher than an ordering temperature, and can have the wrong sign where couplings compete.", "A coupling's neighbours are the number of such pairs that an atom of its first site has, on average.", "The values leave out spin–orbit coupling.", "The remaining notes are on the crystal's structure and ground state.", "r²SCAN can give a metal moments that are too large, or that the real one lacks, and can choose the wrong order."], "caution": "Some of these results are doubtful; see the notes after them.", "structure": {"cell": {"a": 5.307, "b": 5.144, "c": 7.414}, "sites": [["Sc", "4e", 0, 0.25, 0.6249], ["W", "4a", 0, 0, 0], ["Mn", "4c", 0.25, 0.25, 0.25]], "relaxed_in": "r²SCAN", "starting_structure": "a calculated one from the Alexandria database"}, "values": {"neel_temperature_K": null, "mean_field_temperature_K": null, "curie_weiss_temperature_K": -500, "model_keeps_the_order": false, "magnon_bandwidth_meV": null, "mean_spins_with_what_they_induce_μB": {"Mn": 1.49}, "chief_couplings": [{"pair": "Mn–Mn", "distance_Å": 2.65, "neighbours": 2, "spins": "parallel", "J_meV": -27.9}, {"pair": "Mn–Mn", "distance_Å": 5.14, "neighbours": 2, "spins": "parallel", "J_meV": 7.3}, {"pair": "Mn–Mn", "distance_Å": 5.23, "neighbours": 4, "spins": "opposed", "J_meV": -17.4}, {"pair": "Mn–Mn", "distance_Å": 5.23, "neighbours": 4, "spins": "opposed", "J_meV": -2.5}, {"pair": "Mn–Mn", "distance_Å": 5.31, "neighbours": 2, "spins": "parallel", "J_meV": 12.2}, {"pair": "Mn–Mn", "distance_Å": 5.79, "neighbours": 4, "spins": "parallel", "J_meV": -1.5}, {"pair": "Mn–Mn", "distance_Å": 9.12, "neighbours": 2, "spins": "parallel", "J_meV": -3.6}, {"pair": "Mn–Mn", "distance_Å": 9.12, "neighbours": 2, "spins": "parallel", "J_meV": 1.9}, {"pair": "Mn–Mn", "distance_Å": 9.15, "neighbours": 4, "spins": "opposed", "J_meV": -4.4}, {"pair": "Mn–Mn", "distance_Å": 9.15, "neighbours": 4, "spins": "opposed", "J_meV": 1.4}]}, "ground_state": {"method": "r²SCAN", "program": "dft", "energy_above_hull_meV_per_atom": 115, "magnetic_order": "antiferromagnetic"}, "notes_on_the_results": {"notes": ["In this calculation it is a metal. The moment on Sc (0.22 μB) counts as induced, and not as a spin. Induced moments are by Hirshfeld's partitioning.", "All of one atom's couplings add up to: Mn +46.9 meV. In such a sum each counts as positive where it favours this order. The model fades them out between 12 and 24 Å, and each sum is of the faded ones, though the chief couplings are given whole. Couplings that aren't listed change these sums markedly. In the model, parallel spins lie 88 meV per spin above this order, with the structure held.", "Cooled in UppASD, the model ends in another collinear order, 71 meV per spin below this order. That gain is 75.1% of the cooled state's energy. In that state the Mn–Mn pairs at 2.65 Å that are parallel in this order have a mean cosine of −1.00, and the Mn–Mn pairs at 12.03 Å that are parallel in this order have a mean cosine of −1.00.", "In a classical Monte Carlo (UppASD) the cooled state orders at 583 K, against 728 K in mean field. Since that state isn't the collinear order that was calculated, neither of its temperatures is given as a value. Couplings from small turns may not hold so far from the calculated order, so they suggest only that turning some spins would lower it.", "The response is on a k-mesh of 500 points, with a smearing of 0.1 eV.", "A metal's distant couplings converge slowly. In our test on 142 metals of up to 16 atoms, by the force theorem, a k-mesh 1.5 times as fine, with the couplings faded out by 36 Å, changed the mean-field temperature by a median 1%. It changed those stiffnesses and magnon speeds that we would give as values by a median 3%, and one in ten by over 14%, and it reversed the order's stability against small turns in 9 of the metals."]}, "run_times": {"this_property": ["r²SCAN single point (12 atoms, 72 k-points, spin-polarised, light settings): 18 s on 4 vCPUs (AMD EPYC).", "r²SCAN single point with exchange couplings (12 atoms, 500 k-points, spin-polarised): 32 min on 16 vCPUs (Intel Xeon).", "UppASD, classical Heisenberg Monte Carlo temperature scan with the model's ground state (4 spins and 2,272 couplings per cell, supercells of some thousands of spins): 5.5 min on 4 vCPUs (AMD EPYC).", "Together these used 8.9 vCPU-hours."]}}